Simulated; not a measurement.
{"material": "amorphous SiO₂/largely crystalline HfO₂ with an oxide layer of 50% Mg and 50% Ti", "family": "dipole layers between amorphous silica and largely crystalline hafnia", "design": {"dopant": "Mg", "codopant": "Ti", "share": 50}, "added_cations_1e14_per_cm2": {"Mg": 3.63, "Ti": 3.63}, "method": "Learned potentials made this structure. NEP89 quenched the two films, and PET-MAD relaxed them, and then, with every mass set to 25 u, melted the middle of the stack at 5000 K, held it at 3200 K for 4.5 ps, cooled it to 1400 K in 9 ps and then to 100 K, and relaxed it. r²SCAN at 500 eV (PAW, Γ point, dipole correction) then relaxed it for up to 12 steps, towards 0.12 eV/Å. Atoms tagged 0 stayed where the potentials put them, and those tagged 2 moved as one body. The undoped stacks' and crystalline oxides' values were calculated beforehand in the DFT code, with the same PAW files. A threshold shift is the vacuum step of a blank, which is the same stack with a layer of HfO₂, less this stack's.", "check_against_measurements": "This method missed its check: for six elements, differences between mean shifts were 0.32 V off, where 0.25 was allowed and predicting no change gives 0.44. That supports a large change's direction, and not its size. The other quantities are unchecked. Measured with Ti alone, in other stacks: about +0.25 V for 1 nm of its oxide (Maeng et al., Applied Physics Letters 96, 082905, 2010).", "limits": "There is no silicon channel, gate metal or fixed charge, and the layer was put at the interface by hand. The potentials have no explicit long-range electrostatics. PET-MAD's energies favour large dipoles more than r²SCAN's do, so it probably exaggerates differences between layers. The slab's free faces can set its gap. The melt's height is fixed by an assumed volume for each oxide, which the added thickness mostly repeats.", "note": "This is one small glass. Its step scatters from glass to glass by 0.6 to 1.2 V, depending on the layer, so only the mean of many is a prediction. A state's shares are as the DFT code divides it among the atoms, and another division would give other shares.", "zero_of_the_shifts": "The blank only adds HfO₂ to HfO₂, which should shift nothing, yet its vacuum step lies 0.26 ± 0.05 V from that of the stack with no layer, for an unknown cause. So the zero of these shifts is unsure by about that much, and those from the blank were mostly more negative than the measured ones. This layer's mean shift is negative from the blank and positive from the stack with no layer, so the calculation doesn't show which way it moves a threshold.", "threshold_shift_of_all_cells_V": {"mean": -0.203, "standard_error": 0.084, "cells": 128, "mean_from_the_stack_with_no_layer": 0.062}, "r2SCAN": {"vacuum_step_hafnia_less_silica_eV": -1.569, "slab_gap_eV": 1.859, "highest_filled_state_shares": {"O": 0.94, "Si": 0.04, "Hf": 0.0, "Ti": 0.0, "Mg": 0.01}, "lowest_empty_state_shares": {"O": 0.17, "Si": 0.0, "Hf": 0.01, "Ti": 0.82, "Mg": 0.0}, "threshold_shift_V": 1.115, "largest_force_left_eV_per_angstrom": 0.092, "dopants": {"Mg": {"effective_coordination_number": 3.71, "oxygen_bond_angstrom": 1.988, "share_of_its_oxygens_on_Si": 0.67, "share_of_its_oxygens_on_Hf": 0.27}, "Ti": {"effective_coordination_number": 4.45, "oxygen_bond_angstrom": 1.892, "share_of_its_oxygens_on_Si": 0.33, "share_of_its_oxygens_on_Hf": 0.47}}, "Si_O_Si_bridges": 42, "oxygens_on_one_Si": 12, "O_O_bonds": 0}, "structure_from_the_learned_potentials": {"cell_angstrom": [10.5, 10.5, 29.0], "elements": "O O Si Si Si O O O Si O O Si O O Si O Si O Si Si O O O O O Si O Si O O O O Si O Si Si O O Si O O O O Si O O O O O O Si O O Si O O O O O O Si O Si O Si Si O O O Si Si O O O O O O O Hf O O Hf O Hf O Hf Hf O Hf O Hf Hf O O Hf O O O Hf O O O O O O Hf O O Hf O O Hf O O Hf O Hf O Hf O Hf Hf Hf O Hf O Hf O O O Hf O O O O O O O O O Hf O O Hf O Ti O Mg Ti O Mg O O O Mg O O Ti O O O Ti O Mg", "tags": "11100011100110011011101000011110000000100010011110101111001111101011100022111121112122111221121122212221122111211111211112212211121212112211111211111111111111111111", "positions_angstrom": [[5.529, 8.3, 10.238], [9.163, 0.108, 11.272], [10.099, 6.224, 10.316], [5.177, 0.056, 7.086], [10.236, 8.836, 7.472], [8.065, 0.122, 8.785], [10.303, 2.337, 12.184], [10.259, 1.302, 9.211], [8.25, 2.259, 14.845], [1.141, 4.42, 7.866], [4.697, 5.555, 5.905], [0.662, 3.505, 11.461], [7.738, 10.001, 16.061], [2.021, 5.082, 5.501], [1.091, 3.98, 6.299], [2.616, 9.586, 12.983], [8.234, 5.3, 14.763], [6.965, 6.523, 7.049], [9.4, 0.008, 9.67], [4.824, 4.594, 9.754], [0.982, 6.408, 9.495], [5.476, 10.496, 8.649], [8.693, 6.577, 9.535], [4.266, 1.364, 6.687], [8.49, 2.088, 7.056], [3.159, 6.142, 6.031], [2.283, 10.496, 5.715], [5.366, 9.932, 10.176], [9.044, 8.606, 13.489], [1.474, 2.911, 10.169], [5.486, 5.739, 10.749], [9.384, 10.019, 6.676], [2.674, 8.983, 6.229], [4.204, 9.258, 6.807], [2.622, 1.268, 6.699], [8.585, 3.684, 6.712], [8.774, 4.814, 7.893], [2.877, 6.382, 7.618], [1.319, 1.415, 9.585], [6.706, 0.15, 6.48], [2.934, 7.616, 5.347], [1.292, 8.655, 7.061], [3.347, 1.594, 12.47], [8.154, 0.487, 7.207], [1.854, 2.555, 6.121], [8.864, 5.985, 13.451], [3.222, 4.957, 9.655], [9.631, 2.285, 15.653], [5.259, 9.828, 14.341], [9.471, 7.399, 7.279], [2.934, 2.987, 13.302], [7.084, 4.106, 6.122], [7.908, 3.769, 14.353], [8.88, 1.526, 12.105], [6.232, 0.204, 11.23], [6.814, 6.06, 15.106], [10.009, 3.853, 5.866], [5.543, 4.683, 8.269], [4.332, 7.057, 15.279], [10.006, 7.33, 11.574], [8.678, 7.315, 12.572], [4.725, 7.302, 12.756], [2.875, 0.203, 11.765], [2.164, 1.002, 8.259], [5.684, 7.202, 11.406], [2.068, 5.464, 8.682], [7.779, 2.523, 11.638], [3.808, 10.117, 10.633], [6.807, 1.824, 15.539], [8.352, 6.4, 7.911], [6.032, 5.204, 6.795], [10.206, 9.215, 9.052], [9.357, 3.32, 22.008], [1.852, 10.181, 21.389], [9.956, 1.823, 20.141], [7.588, 9.005, 19.743], [5.593, 8.699, 16.736], [7.229, 7.361, 11.943], [3.294, 8.581, 21.838], [4.945, 3.153, 10.332], [7.625, 4.561, 19.928], [0.583, 6.719, 16.036], [9.936, 8.664, 23.653], [5.849, 3.74, 20.572], [1.882, 1.586, 23.314], [3.063, 1.544, 21.651], [8.745, 5.078, 18.256], [5.038, 5.717, 20.735], [5.784, 3.171, 16.858], [4.111, 3.363, 21.804], [8.669, 1.401, 21.804], [0.509, 0.09, 19.659], [0.055, 8.58, 19.597], [6.793, 4.737, 22.549], [5.838, 10.448, 20.711], [1.719, 4.962, 16.179], [9.748, 7.014, 21.767], [7.195, 7.727, 23.579], [5.919, 6.601, 22.628], [2.916, 7.988, 19.878], [9.862, 10.156, 21.513], [1.487, 3.536, 21.515], [1.963, 8.632, 23.468], [6.836, 1.93, 20.911], [9.366, 5.481, 15.919], [0.609, 6.907, 23.228], [1.706, 6.796, 21.529], [1.946, 1.715, 19.878], [9.002, 8.636, 18.211], [2.36, 5.138, 19.628], [1.875, 5.011, 23.537], [3.251, 1.458, 18.26], [10.04, 6.713, 18.088], [7.452, 3.988, 17.219], [6.076, 7.441, 19.606], [4.683, 6.703, 18.1], [8.702, 5.224, 21.769], [1.516, 0.42, 10.889], [0.762, 3.42, 19.59], [0.372, 10.222, 14.44], [1.08, 6.859, 19.562], [3.006, 5.157, 21.829], [0.494, 3.369, 23.209], [7.344, 6.88, 17.969], [8.365, 8.524, 22.174], [9.878, 1.404, 23.496], [3.552, 8.633, 17.911], [10.156, 5.13, 20.073], [3.113, 9.315, 15.827], [7.362, 10.317, 22.172], [3.196, 5.153, 17.637], [9.898, 5.195, 23.549], [10.238, 3.717, 17.881], [5.379, 8.372, 21.391], [7.406, 6.887, 21.145], [1.643, 1.278, 16.869], [3.924, 6.747, 22.889], [4.29, 0.005, 22.076], [2.408, 10.123, 18.528], [5.106, 9.26, 19.116], [0.906, 2.994, 16.244], [4.452, 1.272, 19.943], [4.988, 3.562, 18.691], [0.67, 10.254, 23.102], [2.352, 3.31, 17.952], [5.786, 6.894, 16.496], [1.337, 7.388, 14.419], [2.023, 0.392, 15.166], [6.02, 10.442, 15.886], [2.09, 7.05, 17.609], [5.985, 2.069, 11.384], [9.765, 8.4, 16.204], [4.245, 3.828, 13.602], [8.511, 1.072, 13.705], [4.793, 5.602, 13.974], [9.717, 10.432, 18.159], [2.155, 2.39, 14.634], [9.279, 9.688, 14.94], [10.219, 4.752, 11.008], [4.867, 1.174, 16.984], [1.825, 3.909, 12.517], [3.885, 8.615, 14.269], [4.711, 4.736, 16.306], [0.75, 8.678, 13.107]]}, "structure_after_r2SCAN": {"cell_angstrom": [10.5, 10.5, 29.0], "elements": "O O Si Si Si O O O Si O O Si O O Si O Si O Si Si O O O O O Si O Si O O O O Si O Si Si O O Si O O O O Si O O O O O O Si O O Si O O O O O O Si O Si O Si Si O O O Si Si O O O O O O O Hf O O Hf O Hf O Hf Hf O Hf O Hf Hf O O Hf O O O Hf O O O O O O Hf O O Hf O O Hf O O Hf O Hf O Hf O Hf Hf Hf O Hf O Hf O O O Hf O O O O O O O O O Hf O O Hf O Ti O Mg Ti O Mg O O O Mg O O Ti O O O Ti O Mg", "tags": "11100011100110011011101000011110000000100010011110101111001111101011100022111121112122111221121122212221122111211111211112212211121212112211111211111111111111111111", "positions_angstrom": [[5.55, 8.222, 10.102], [9.238, 0.056, 11.248], [10.114, 6.218, 10.289], [5.177, 0.056, 7.086], [10.236, 8.836, 7.472], [8.065, 0.122, 8.785], [10.343, 2.333, 12.173], [10.254, 1.314, 9.189], [8.238, 2.202, 14.7], [1.141, 4.42, 7.866], [4.697, 5.555, 5.905], [0.695, 3.502, 11.438], [7.745, 9.916, 15.974], [2.021, 5.082, 5.501], [1.091, 3.98, 6.299], [2.624, 9.559, 12.915], [8.214, 5.226, 14.579], [6.965, 6.523, 7.049], [9.413, 0.009, 9.642], [4.809, 4.552, 9.732], [0.991, 6.426, 9.474], [5.476, 10.496, 8.649], [8.695, 6.566, 9.532], [4.266, 1.364, 6.687], [8.49, 2.088, 7.056], [3.159, 6.142, 6.031], [2.283, 10.496, 5.715], [5.358, 9.851, 10.134], [8.962, 8.555, 13.441], [1.49, 2.904, 10.144], [5.488, 5.667, 10.749], [9.384, 10.019, 6.676], [2.674, 8.983, 6.229], [4.204, 9.258, 6.807], [2.622, 1.268, 6.699], [8.585, 3.684, 6.712], [8.774, 4.814, 7.893], [2.877, 6.382, 7.618], [1.312, 1.415, 9.565], [6.706, 0.15, 6.48], [2.934, 7.616, 5.347], [1.292, 8.655, 7.061], [3.38, 1.544, 12.343], [8.154, 0.487, 7.207], [1.854, 2.555, 6.121], [8.856, 5.914, 13.277], [3.215, 4.947, 9.658], [9.622, 2.208, 15.495], [5.299, 9.78, 14.169], [9.471, 7.399, 7.279], [2.99, 2.916, 13.194], [7.084, 4.106, 6.122], [7.899, 3.696, 14.167], [8.937, 1.504, 12.001], [6.212, 0.102, 11.213], [6.795, 5.996, 14.894], [10.009, 3.853, 5.866], [5.543, 4.683, 8.269], [4.295, 6.977, 15.12], [10.013, 7.353, 11.521], [8.658, 7.292, 12.483], [4.71, 7.307, 12.635], [2.888, 0.151, 11.68], [2.164, 1.002, 8.259], [5.689, 7.164, 11.307], [2.068, 5.464, 8.682], [7.879, 2.464, 11.383], [3.795, 9.977, 10.578], [6.817, 1.738, 15.393], [8.352, 6.4, 7.911], [6.032, 5.204, 6.795], [10.206, 9.215, 9.052], [9.384, 3.232, 21.789], [1.878, 10.092, 21.17], [9.988, 1.738, 19.928], [7.586, 8.924, 19.548], [5.593, 8.604, 16.532], [7.214, 7.346, 11.859], [3.32, 8.493, 21.618], [4.923, 3.103, 10.29], [7.642, 4.462, 19.707], [0.575, 6.64, 15.839], [9.962, 8.576, 23.433], [5.875, 3.635, 20.362], [1.908, 1.497, 23.095], [3.089, 1.456, 21.432], [8.746, 4.985, 18.038], [5.064, 5.63, 20.522], [5.775, 3.104, 16.654], [4.138, 3.274, 21.584], [8.695, 1.313, 21.584], [0.534, 0.002, 19.424], [0.08, 8.504, 19.379], [6.819, 4.648, 22.329], [5.867, 10.356, 20.489], [1.703, 4.883, 15.97], [9.775, 6.926, 21.548], [7.221, 7.639, 23.36], [5.946, 6.512, 22.408], [2.938, 7.898, 19.673], [9.889, 10.067, 21.293], [1.513, 3.448, 21.295], [1.989, 8.544, 23.248], [6.866, 1.839, 20.685], [9.339, 5.416, 15.738], [0.635, 6.819, 23.008], [1.732, 6.708, 21.31], [1.973, 1.645, 19.669], [9.0, 8.556, 18.02], [2.366, 5.056, 19.394], [1.901, 4.923, 23.318], [3.258, 1.37, 18.057], [10.025, 6.624, 17.903], [7.442, 3.927, 16.98], [6.074, 7.343, 19.4], [4.672, 6.621, 17.908], [8.728, 5.136, 21.55], [1.522, 0.39, 10.835], [0.778, 3.333, 19.376], [0.356, 10.179, 14.259], [1.075, 6.77, 19.358], [3.032, 5.069, 21.609], [0.52, 3.281, 22.989], [7.336, 6.805, 17.756], [8.391, 8.435, 21.955], [9.904, 1.316, 23.277], [3.556, 8.544, 17.708], [10.178, 5.038, 19.876], [3.135, 9.256, 15.669], [7.388, 10.229, 21.953], [3.18, 5.089, 17.41], [9.925, 5.106, 23.33], [10.252, 3.646, 17.68], [5.405, 8.284, 21.171], [7.432, 6.8, 20.925], [1.587, 1.18, 16.719], [3.95, 6.659, 22.67], [4.316, -0.084, 21.856], [2.424, 10.036, 18.332], [5.119, 9.176, 18.899], [0.915, 2.904, 16.053], [4.474, 1.191, 19.733], [5.028, 3.461, 18.491], [0.696, 10.166, 22.883], [2.392, 3.224, 17.714], [5.776, 6.798, 16.303], [1.28, 7.319, 14.225], [2.023, 0.29, 15.006], [6.02, 10.357, 15.738], [2.074, 6.983, 17.401], [6.095, 1.988, 11.158], [9.82, 8.352, 16.057], [4.304, 3.739, 13.515], [8.482, 1.038, 13.556], [4.791, 5.542, 13.808], [9.686, 10.36, 17.985], [2.214, 2.291, 14.514], [9.284, 9.659, 14.842], [10.263, 4.757, 10.992], [4.859, 1.083, 16.78], [1.875, 3.894, 12.479], [3.928, 8.568, 14.105], [4.724, 4.685, 16.117], [0.722, 8.646, 12.936]]}, "run_times": ["melt and quench of 2 cells with the learned potential PET-MAD, 64 runs (164 atoms): 3,174 to 5,339 s each on 4 vCPUs (AMD EPYC, Intel Xeon).", "r²SCAN relaxation, 128 runs (164 atoms): 105 to 850 s each on 16 vCPUs (AMD EPYC, Intel Xeon).", "HSE06 single point, 4 runs (164 atoms): 424 to 1,184 s each on 16 vCPUs (AMD EPYC, Intel Xeon)."]}